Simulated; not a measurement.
{"formula": "CaSi2B2O8", "space_group": "Pnma", "property": "lattice thermal conductivity", "of": {"temperature_K": 300}, "method": {"name": "the phonons' Boltzmann equation with three-phonon, four-phonon and isotope scattering, and wave-like tunnelling between branches, on forces from r²SCAN", "program": "The DFT code, phono3py 4.13 and FourPhonon 1.3, with our own scripts for the force constants", "known_error": "In our test of r²SCAN near 300 K on 44 crystals that are bonded in three dimensions, it lay typically 13% above single crystals' measured values and 50% above polycrystals', and one in ten was off by a factor of 2."}, "notes": ["The conductivity is a mean over directions, for the perfect lattice as it is at 0 K, whether or not that survives to this temperature.", "The force constants were fitted to the forces in 36 randomly displaced supercells, with Born charges found by perturbation theory with r²SCAN.", "The strongest bonds set the cubic forces' share, which says little of a loosely held atom.", "The carriers' medians are weighted by the heat that each mode carries, and that of the free path needn't be the product of the other two. These medians follow whichever modes still carry the heat, so more scattering can raise them.", "Branches are counted from the lowest at each wavevector.", "The phonons' mesh has 75 wavevectors, and a listed mode's share of the heat is that of all its equivalent wavevectors together. The modes nearest Γ also stand for the longer waves that the mesh misses, so their shares, and those of the lowest frequencies, depend on the mesh.", "Tunnelling between branches is in the conductivity, and is left out of the shares of the heat and of the medians.", "The grains' walls are taken to scatter every phonon. The values by axis within one grain have the bulk crystal's tunnelling.", "An element's sites are numbered in the order in which the structure lists them.", "Wavevectors q are in the reciprocal axes of the conventional cell.", "The remaining notes are on the crystal's structure and ground state.", "The gap in r²SCAN is typically 20 to 30% too narrow, by our tests."], "values": {"conductivity_W_per_m_K": 7.0, "conductivity_by_axis_W_per_m_K": {"a": 7.7, "b": 6.8, "c": 6.3}, "isotopically_pure_conductivity_W_per_m_K": 7.1, "conductivity_in_100_nm_grains_W_per_m_K": 4.7, "conductivity_by_axis_within_one_100_nm_grain_W_per_m_K": {"a": 4.6, "b": 5.1, "c": 4.5}, "frequency_below_which_heat_is_carried_in_100_nm_grains_cm-1": {"50%": 100, "90%": 350}, "percent_of_heat_by_the_lowest_three_branches_in_100_nm_grains": 53, "lattice_thermal_diffusivity_mm2_per_s": 3.1, "isochoric_heat_capacity_MJ_per_m3_K": 2.24, "heat_carriers": {"median_free_path_nm": 37, "median_speed_km_per_s": 4.2, "median_lifetime_ps": 8.6, "percent_of_heat_capacity_that_carries_half_the_heat": 0.75}, "frequency_below_which_heat_is_carried_cm-1": {"50%": 80, "90%": 268}, "percent_of_heat_by_frequency_cm-1": {"0 to 50": 18, "50 to 100": 47, "100 to 150": 12, "150 to 200": 7, "200 to 250": 5, "250 to 300": 3, "300 to 350": 2, "350 to 400": 2, "over 400": 5}, "percent_of_heat_by_branch": {"1": 27, "2": 32, "3": 9, "4": 3, "5": 1, "6": 1, "7 to 156": 29}, "modes_that_carry_the_most_heat": [{"branch": 2, "at": "q = (1/5, 0, 0)", "equivalent_wavevectors": 2, "frequency_cm-1": 45, "speed_km_per_s": 5.3, "lifetime_ps": 66, "percent_of_heat": 8.4}, {"branch": 1, "at": "q = (1/5, 0, 0)", "equivalent_wavevectors": 2, "frequency_cm-1": 38, "speed_km_per_s": 4.5, "lifetime_ps": 51, "percent_of_heat": 4.8}, {"branch": 2, "at": "q = (0, 0, 1/3)", "equivalent_wavevectors": 2, "frequency_cm-1": 67, "speed_km_per_s": 4.8, "lifetime_ps": 25, "percent_of_heat": 4.5}, {"branch": 2, "at": "q = (0, 1/5, 1/3)", "equivalent_wavevectors": 4, "frequency_cm-1": 76, "speed_km_per_s": 4.4, "lifetime_ps": 18, "percent_of_heat": 4.2}, {"branch": 1, "at": "q = (0, 1/5, 0)", "equivalent_wavevectors": 2, "frequency_cm-1": 39, "speed_km_per_s": 4.2, "lifetime_ps": 42, "percent_of_heat": 3.6}, {"branch": 1, "at": "q = (1/5, 1/5, 1/3)", "equivalent_wavevectors": 8, "frequency_cm-1": 80, "speed_km_per_s": 4.4, "lifetime_ps": 9.1, "percent_of_heat": 3.5}, {"branch": 2, "at": "q = (1/5, 1/5, 0)", "equivalent_wavevectors": 4, "frequency_cm-1": 60, "speed_km_per_s": 4.8, "lifetime_ps": 14, "percent_of_heat": 2.8}, {"branch": 3, "at": "q = (1/5, 0, 0)", "equivalent_wavevectors": 2, "frequency_cm-1": 58, "speed_km_per_s": 6.7, "lifetime_ps": 14, "percent_of_heat": 2.8}], "heat_capacity_weighted_anharmonic_linewidth_percent_of_frequency": 1.1, "cubic_forces_at_classical_thermal_displacements_percent_of_harmonic": 12, "four_phonon_percent_of_heat_carrying_phonons_scattering": 7, "tunnelling_percent_of_conductivity": 9}, "structure": {"cell": {"a": 8.038, "b": 7.734, "c": 8.773}, "sites": [["Ca", "4c", 0.1146, 0.25, 0.0769], ["Si", "8d", 0.0531, 0.0556, 0.6925], ["B", "8d", 0.2418, 0.0794, 0.4195], ["O", "4c", 0.3168, 0.25, 0.4288], ["O", "4c", 0.4859, 0.25, 0.8366], ["O", "8d", 0.1009, 0.0786, 0.3142], ["O", "8d", 0.126, 0.0423, 0.865], ["O", "8d", 0.1935, 0.0035, 0.5681]], "relaxed_in": "r²SCAN", "starting_structure": "a measured one from the Crystallography Open Database"}, "ground_state": {"method": "r²SCAN", "program": "dft", "energy_above_hull_meV_per_atom": 0, "magnetic_order": "none"}, "notes_on_the_results": {"notes": ["The conductivity would be 8% higher without four-phonon scattering, and unchanged in the relaxation-time approximation.", "Our own correction for the longest sound waves, which phono3py's mesh samples poorly, gives 17% of the conductivity.", "Tunnelling isn't calculated again for the mean values without four-phonon scattering, with one isotope of each element and in grains, but is held at 0.65 W/(m K).", "By the fitted force constants, the lowest optical mode at Γ is 104 cm⁻¹, moving the atoms mostly along a, with 72% of its kinetic energy on O (35% on O4 and 21% on O3) and 16% on Si; and the lowest mode of the waves that double the cell, at q = (0, 1/2, 0), is 81 cm⁻¹, moving the atoms mostly along a, with 60% of its kinetic energy on O (23% on O4 and 14% on O3), 19% on Si and 13% on Ca.", "A separate calculation of its harmonic spectrum, by frozen waves, found no imaginary mode at its own wavevectors."]}, "run_times": {"this_property": ["Drawing of randomly displaced supercells: 5 s on 4 vCPUs (AMD EPYC).", "r²SCAN single point, 40 runs: from 11 s (156 atoms, 2 k-points) to 53 s (260 atoms, 4 k-points) on 16 vCPUs (AMD EPYC), summing to 17 min.", "r²SCAN DFPT permittivity and Born charges with their ground state (52 atoms, 3×3×3 k-mesh, further k-points of its own for the field's response): 20 s on 16 vCPUs (AMD EPYC).", "phono3py and FourPhonon, phonon Boltzmann transport with three-phonon scattering and randomly sampled four-phonon processes, after a fit of force constants to given forces (52 atoms, 75 three-phonon q-points): 9.1 min on 16 vCPUs (Intel Xeon).", "Together these used 7.1 vCPU-hours."]}}